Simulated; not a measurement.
{"material": "amorphous Al₇₅Mg₂₅ oxynitride with 20% N", "family": "silicate glasses and oxynitrides", "design": {"base": "Al", "second": "Mg", "second_percent": 25, "third": null, "third_percent": 0, "fourth": null, "fourth_percent": 0, "nitrogen": 20}, "nominal_atomic_percent": {"Al": 33.33, "Mg": 11.11, "N": 11.11, "O": 44.44}, "method": "One cell of this glass, which learned potentials quenched from the melt and DFT then relaxed. One cell's values scatter about the glass's. Springs kept the hot anions from pairing. So fast a quench leaves more disorder than a real glass has, and the composition may really crystallise or unmix. VASP then calculated the cells in r²SCAN+rVV10 at one k-point, without spin. A cell counts as relaxed if no force is over 0.15 eV/Å. A learned potential proposes how the ions follow a strain or a field, and directions in which it slides are pinned. That can leave one cell's modulus a fifth too high. The moduli are Voigt's averages, an upper bound. Neighbours are counted within 1.32 times the cation's usual distance to its three nearest anions, and their means are over the cations. The mean bond length averages each kind of bond's median. The formation energy is from the elements' crystals and molecules, whose runs had their own cutoff and k-meshes, with no correction. The electrons' responses are plain r²SCAN's. The spectrum is of independent electrons on a finer mesh, with the empty bands raised by HSE06's shift. Tauc's line is fitted where α is 30,000 to 200,000 per cm, and no gap is given where it ends well below the cells' lowest transitions. The index is at 633 nm, from ε∞ in a finite field, with that spectrum's dispersion.", "check_against_measurements": {"summary": "Against measurements on dense films and bulk glasses of oxides and oxynitrides, this method's mean error, and its root-mean-square error in a change, were: density 1% low and 5% (45 cases); Young's modulus 18% low and 21% (29 cases); index 1% high and 3% (34 cases); dielectric constant κ 3% low and 37% (76 cases); Tauc gap 13% low and 23% (31 cases, and 1 with no value). Over amorphous materials of all sorts, they were 1% high and 2% for 50 bond lengths, and 1% high and 13% for 53 coordination numbers. No formation energy or thermal conductivity was compared.", "properties": {"density": {"bar": "met", "least_change_taken_as_resolved": "12%"}, "Young's modulus": {"bar": "missed, with an error in a change of 21% (23% among films), against a bar of 11% and 64% for predicting no change", "least_change_taken_as_resolved": "26%"}, "refractive index": {"bar": "missed, with an error in a change of 4.1% among films, against a bar of 3.5% and 19% for predicting no change", "least_change_taken_as_resolved": "7%"}, "dielectric constant κ": {"bar": "missed, with an error in a change of 37% (45% among films), against a bar of 15% and 90% for predicting no change", "least_change_taken_as_resolved": "45%"}, "Tauc gap": {"bar": "missed, with an error in a change of 23%, against a bar of 9% and 39% for predicting no change", "least_change_taken_as_resolved": "26%"}, "mean bond length": {"bar": "missed, with an error in a change of 2.7% among films, against a bar of 2% and 22% for predicting no change", "least_change_taken_as_resolved": "4%"}, "mean coordination number": {"bar": "missed, with an error in a change of 13% (15% among films), against a bar of 10% and 69% for predicting no change", "least_change_taken_as_resolved": "17%"}}}, "atoms_in_the_cell": {"Al": 33, "Mg": 11, "N": 11, "O": 44}, "density_g_per_cm3": 3.015, "youngs_modulus_gpa": 152.204, "mean_coordination": 4.318, "mean_bond_length_angstrom": 1.868, "formation_energy_ev_per_atom": -2.751, "bulk_modulus_gpa": 120.157, "shear_modulus_gpa": 59.045, "failures": [], "structure_from_the_learned_potential": {"cubic_cell_side_angstrom": 10.362, "positions_angstrom": {"Al": [[3.692, 2.101, 7.987], [1.603, 3.974, 9.417], [4.36, 1.876, 2.836], [7.059, 6.931, 6.841], [6.166, 3.455, 7.579], [9.091, 3.227, 9.265], [5.83, 0.429, 8.179], [10.245, 5.252, 7.331], [2.691, 4.075, 2.244], [2.696, 4.612, 6.769], [4.401, 6.905, 1.641], [6.954, 10.226, 2.634], [4.37, 9.429, 3.671], [3.761, 7.62, 6.247], [2.972, 9.644, 8.489], [3.298, 0.351, 5.738], [3.012, 6.661, 9.238], [8.341, 1.213, 7.54], [1.324, 1.183, 2.388], [6.642, 9.319, 5.709], [7.826, 4.671, 5.533], [2.415, 5.949, 4.128], [9.72, 0.65, 4.616], [4.694, 9.975, 0.698], [5.835, 5.353, 9.933], [1.004, 0.975, 9.549], [0.795, 2.068, 7.103], [8.36, 4.604, 1.299], [1.545, 8.881, 4.138], [10.04, 6.828, 2.957], [0.492, 3.465, 4.657], [7.568, 9.062, 9.689], [5.779, 4.484, 2.291]], "Mg": [[8.612, 6.456, 9.181], [8.6, 2.633, 3.295], [0.567, 8.177, 8.599], [6.442, 2.249, 0.255], [9.573, 9.348, 1.044], [0.698, 5.964, 0.595], [1.978, 8.887, 1.112], [6.868, 7.185, 3.79], [5.199, 7.852, 8.655], [9.693, 7.76, 5.591], [5.006, 4.552, 5.254]], "N": [[4.563, 6.637, 10.228], [0.213, 1.95, 3.6], [3.176, 8.905, 5.028], [4.06, 0.363, 7.448], [3.253, 7.928, 7.973], [0.929, 3.917, 6.467], [5.546, 0.929, 1.725], [2.055, 2.316, 8.791], [10.178, 4.74, 9.181], [6.163, 9.129, 3.935], [3.421, 5.879, 5.619]], "O": [[8.403, 2.992, 0.498], [8.745, 7.027, 3.999], [0.309, 8.035, 1.88], [1.676, 7.373, 10.118], [7.826, 2.897, 8.069], [1.226, 9.974, 8.467], [6.571, 5.953, 5.321], [1.708, 4.366, 3.726], [0.268, 6.951, 7.161], [5.75, 6.215, 2.517], [9.772, 5.434, 1.904], [3.13, 10.052, 10.256], [7.388, 4.003, 2.664], [5.631, 9.544, 9.585], [7.508, 5.62, 0.172], [5.527, 8.057, 6.57], [5.43, 2.16, 8.736], [5.933, 5.074, 8.203], [4.043, 3.412, 6.832], [1.925, 4.41, 0.705], [9.959, 1.763, 8.663], [6.56, 3.476, 5.857], [0.551, 0.54, 0.84], [7.993, 8.339, 6.218], [8.196, 0.72, 3.585], [2.564, 5.133, 8.471], [0.048, 9.431, 4.803], [7.637, 9.418, 1.167], [7.101, 7.569, 8.614], [6.811, 0.466, 6.651], [9.559, 1.334, 6.262], [1.905, 1.318, 5.988], [2.037, 9.966, 2.823], [4.196, 0.83, 4.234], [7.632, 0.343, 8.946], [1.083, 7.092, 4.14], [5.456, 3.959, 0.642], [9.264, 8.352, 9.694], [4.54, 3.658, 3.255], [9.161, 4.006, 4.663], [8.455, 5.569, 6.99], [3.111, 5.98, 2.471], [2.754, 2.243, 2.126], [4.19, 8.678, 1.947]]}}, "structure_relaxed_by_dft": {"cubic_cell_side_angstrom": 10.355, "positions_angstrom": {"Al": [[3.693, 2.094, 7.995], [1.597, 3.987, 9.413], [4.347, 1.877, 2.837], [7.059, 6.944, 6.838], [6.144, 3.446, 7.564], [9.072, 3.23, 9.244], [5.84, 0.421, 8.174], [10.244, 5.25, 7.315], [2.678, 4.076, 2.24], [2.703, 4.607, 6.765], [4.4, 6.906, 1.64], [6.947, 10.217, 2.634], [4.374, 9.418, 3.671], [3.766, 7.613, 6.247], [2.973, 9.637, 8.483], [3.302, 0.353, 5.739], [3.013, 6.659, 9.232], [8.337, 1.215, 7.524], [1.314, 1.178, 2.384], [6.644, 9.326, 5.701], [7.815, 4.677, 5.54], [2.419, 5.949, 4.126], [9.712, 0.649, 4.612], [4.689, 9.968, 0.702], [5.831, 5.354, 9.928], [0.998, 0.978, 9.54], [0.795, 2.073, 7.102], [8.348, 4.59, 1.303], [1.553, 8.88, 4.152], [10.038, 6.799, 2.958], [0.49, 3.465, 4.648], [7.566, 9.047, 9.676], [5.765, 4.481, 2.297]], "Mg": [[8.596, 6.437, 9.161], [8.581, 2.635, 3.333], [0.569, 8.167, 8.575], [6.422, 2.254, 0.265], [9.567, 9.319, 1.035], [0.678, 5.996, 0.603], [1.97, 8.879, 1.1], [6.868, 7.177, 3.784], [5.195, 7.854, 8.648], [9.684, 7.756, 5.577], [5.006, 4.555, 5.247]], "N": [[4.562, 6.639, 10.22], [0.205, 1.949, 3.599], [3.184, 8.899, 5.03], [4.071, 0.36, 7.446], [3.256, 7.925, 7.967], [0.936, 3.914, 6.462], [5.54, 0.926, 1.735], [2.056, 2.32, 8.798], [10.166, 4.741, 9.162], [6.161, 9.118, 3.931], [3.426, 5.872, 5.618]], "O": [[8.373, 2.992, 0.478], [8.741, 7.009, 3.997], [0.301, 7.97, 1.834], [1.675, 7.376, 10.095], [7.815, 2.894, 8.044], [1.227, 9.968, 8.463], [6.567, 5.959, 5.326], [1.704, 4.371, 3.722], [0.281, 6.943, 7.126], [5.749, 6.214, 2.515], [9.768, 5.393, 1.916], [3.13, 10.042, 10.249], [7.372, 3.986, 2.664], [5.636, 9.541, 9.589], [7.503, 5.619, 0.179], [5.531, 8.06, 6.566], [5.431, 2.149, 8.739], [5.935, 5.062, 8.204], [4.058, 3.409, 6.845], [1.911, 4.427, 0.707], [9.953, 1.771, 8.651], [6.552, 3.475, 5.841], [0.547, 0.524, 0.835], [7.993, 8.345, 6.214], [8.18, 0.714, 3.594], [2.568, 5.134, 8.46], [0.051, 9.426, 4.808], [7.63, 9.402, 1.168], [7.092, 7.561, 8.609], [6.808, 0.484, 6.634], [9.562, 1.337, 6.255], [1.919, 1.32, 6.008], [2.005, 9.942, 2.814], [4.182, 0.826, 4.227], [7.643, 0.321, 8.917], [1.09, 7.098, 4.124], [5.446, 3.962, 0.648], [9.262, 8.334, 9.675], [4.524, 3.656, 3.256], [9.155, 4.015, 4.679], [8.449, 5.576, 6.995], [3.118, 5.979, 2.473], [2.744, 2.24, 2.12], [4.185, 8.675, 1.952]]}}, "run_times": ["melt and quench on the learned potential PET-MAD-S 1.6 (with VASP's single points, to correct its pressure), 6 runs (99 atoms): 5,560 to 6,271 s each on 4 vCPUs (AMD EPYC).", "r²SCAN+rVV10 relaxation in VASP, 6 runs (99 atoms): 183 to 507 s each on 16 vCPUs (AMD EPYC, Intel Xeon).", "r²SCAN response to a field in VASP, 4 runs (99 atoms): 378 to 723 s each on 16 vCPUs (AMD EPYC, Intel Xeon).", "r²SCAN+rVV10 force constants in VASP, 4 runs (99 atoms): 348 to 700 s each on 16 vCPUs (AMD EPYC, Intel Xeon).", "r²SCAN+rVV10 elastic constants in VASP, 6 runs (99 atoms): 611 to 1,126 s each on 16 vCPUs (AMD EPYC, Intel Xeon).", "HSE06 levels in VASP, 4 runs (99 atoms): 101 to 177 s each on 16 vCPUs (AMD EPYC, Intel Xeon).", "r²SCAN optical spectrum in VASP, 4 runs (99 atoms): 308 to 391 s each on 16 vCPUs (AMD EPYC, Intel Xeon)."]}